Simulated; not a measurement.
{"what": "Modifying a surface, as before an etch: OH replaced by F, on Si₀.₅Ge₀.₅(100), with OH on each dimer's Si and H on its Ge, on alternate sides of the row", "coverage": "4 exchanges in the cell, which is 3.3 per nm², or 1/2 for each (1×1) cell of the unreconstructed face", "series": "The coverage changes, through 1, 2, 3 and 4 in the cell.", "method": "Plane-wave PAW DFT in our DFT code, with a smooth cutoff centred on 570 eV, a Γ-centred 3×3 mesh, a dipole correction, and Gaussian smearing of 0.02 eV, extrapolated to zero. Slabs and gases were relaxed in r²SCAN+rVV10. RPBE, rev-vdW-DF2 and HSE06 are single points on the r²SCAN+rVV10 structures and lattice, and of those only rev-vdW-DF2 has dispersion. The cell keeps the untreated lattice, so a modified layer can be strained. Energies have no zero-point, thermal or spin–orbit terms, and none is a barrier. Each slab's energy had a search for lower electronic states, spin-polarised ones included (a lighter one in HSE06). Each gas is the lowest of a few shapes, in each functional's own lowest spin, which needn't be the measured ground state.", "starting_surface": "Ge₂₈H₂₄O₄Si₂₈, over 122.5 Å². The slab was cut from the bulk crystal, with 7 atomic layers and an H-capped back. The lowest 2 layers and their H are held. The best arrangements from annealing with the learned potential PET-MAD-S were at most 0.01 eV lower in DFT. The alloy is one random arrangement, with each layer half Ge and every dimer Si–Ge, whereas Ge gathers at a real face.", "search": "Basin hopping with short anneals, on the learned potentials PET-MAD-XS and PET-MAD-S (1.6), which have no spin, tried 5,327 structures, with the added atoms on the surface, in its bonds and beneath it. The lowest structures from other starting surfaces and with other added elements were also tried here, first on a learned potential. The surface's own atoms could move, but none was added or lost beyond the exchange, which fixes only the net composition. A structure didn't count if a molecule had come off (but for a hydride that hydrogen bonds hold), if two like added atoms had bonded, if one lay among the held atoms, or if it stood over 6 Å above the starting top. Nor did a plain overlayer beneath which Si and Ge had changed places, though in r²SCAN+rVV10 two such exchanges together lowered the bare face's mean reaction energies with H, F, Cl and Br by 1 to 14% (0.06 to 0.77 eV a cell). Nor did one in which another OH had come apart, though that can be downhill by itself. DFT calculated 16 of them and relaxed 2, with PET-MAD-S choosing the optimiser's steps. The lowest in this cell needn't be the real surface's form, nor one that it can reach.", "known_errors": "This kind's check against measurements passed for structures, and missed for energies and levels. In r²SCAN+rVV10, 25 bond lengths of adatoms on metals, Si and Ge were off by a mean 1.3% (0.03 Å), and the commonest site was right in all 30 layers, though for I on Ni(100) the lowest structure was a rebuilt one, and not the measured overlayer. It overbound H, O, Cl and I on metals by a mean 12% of the bond to the free atom (0.41 eV in 14 cases, against a mark of 8%), and by 28% in the four with a halogen. On those 14, rev-vdW-DF2 erred by 12% and RPBE by 5%. They take the lowest calculated coverage, which can be below the measured one. In r²SCAN+rVV10, eight changes of a work function, ionisation energy or electron affinity were off by a mean 38% (0.51 eV, against a mark of 25%), and 11 of 12 measured signs were right. The largest error was 87% (2.6 eV), for O on diamond, where the search found a rebuilt layer that the real surface needn't have. No binding energy was checked on a semiconductor. Against nine measured enthalpies of reactions among main-group gases, the bare electronic energies were off by a mean 2% (0.16 eV) in r²SCAN+rVV10, 8% in RPBE, 5% in rev-vdW-DF2 and 2% in HSE06. Against four of tungsten's fluorides, which also lack spin–orbit coupling, r²SCAN+rVV10 overbound by a mean 7% (0.9 eV). Removal energies haven't been checked against measurements, and aren't etch rates. They can jump by several eV between coverages, with how well the hole heals. Of about 1,600 whose remaining atoms another calculation also reached, a fifth were over 10% lower with the rest in its lowest known form. RPBE's removal energies can be far below the others'. In one test each on Si, TiN and HfO₂, relaxing the slabs in RPBE at its own volume raised them by 1, 5 and 19% (up to 0.65 eV), which closed under a fifth of that difference. A second search, twice as hard and from another seed, ended over 0.05 eV a cell above or below the first in 3 of 78 plain overlayers, and in 33 of 76 rebuilt layers. Those 33 differed by a median 3% of the mean reaction energy (0.04 eV), and four by over 10%. On the same structures and one k-point, VASP differed from our DFT code by a mean 0.7% in both 173 reaction energies (0.01 eV) and 100 removal energies (0.03 eV).", "lowest_structure_in_r²SCAN+rVV10": "The added atoms lie on the surface, and break none of its back bonds.", "reaction_energies_eV (negative is downhill)": [{"reaction": "OH(surface) + HF(g) → F(surface) + H₂O(g)", "mean_from_the_starting_surface": {"r²SCAN+rVV10": -0.4, "RPBE": -0.44, "rev-vdW-DF2": -0.38, "HSE06": -0.41}, "methods_on_its_sign": "they agree", "mean_from_3_to_4_in_the_cell": {"r²SCAN+rVV10": -0.39, "RPBE": -0.42, "rev-vdW-DF2": -0.36, "HSE06": -0.39}}, {"reaction": "OH(surface) + 1/2 F₂(g) → F(surface) + 1/2 O₂(g) + 1/2 H₂(g)", "mean_from_the_starting_surface": {"r²SCAN+rVV10": -0.73, "RPBE": -0.78, "rev-vdW-DF2": -0.67, "HSE06": -0.7}, "methods_on_its_sign": "they agree"}], "taking_off_an_atom": {"about": "The energy to take one atom of the surface into the gas, alone or with ligands from within 5 Å. PET-MAD-S ranked up to 12 unlike atoms that have enough within that reach, mostly with only their own and the nearest others, and DFT relaxed what the easiest of those left behind. That had no further search, so each value is an upper bound on its reaction's energy in this cell. A lone atom was taken from a modified site. Bonds and moves are net changes, since a like atom can drop into the hole. Only these products were tried.", "from_this_surface": [{"leaves_as": "SiF(g)", "its_unpaired_electrons_in_r²SCAN+rVV10": 1, "energy_eV": {"r²SCAN+rVV10": 5.71, "RPBE": 4.54, "rev-vdW-DF2": 5.03, "HSE06": 5.52}, "methods_on_the_sign": "they agree", "bonds_cut": {"Ge–Si": 3}, "its_ligands": "It had 1 of its 1 ligand already. For this product no atom was tried with its neighbours' ligands, which could cost less.", "atoms_tried": 4, "largest_move_of_the_rest_Å": 1.23}, {"leaves_as": "GeF₄(g)", "its_unpaired_electrons_in_r²SCAN+rVV10": 0, "energy_eV": {"r²SCAN+rVV10": 9.3, "RPBE": 8.05, "rev-vdW-DF2": 8.74, "HSE06": 9.06}, "methods_on_the_sign": "they agree", "bonds_cut": {"Ge–Ge": 2, "Ge–Si": 1, "Ge–H": 1, "Si–F": 4}, "net_bonds_gained_by_the_rest": {"Ge–H": 1}, "its_ligands": "It had none of its 4 ligands, and took 4 from other atoms.", "atoms_tried": 2, "largest_move_of_the_rest_Å": 2.01}], "from_the_starting_surface": [{"leaves_as": "Si(g)", "its_unpaired_electrons_in_r²SCAN+rVV10": 2, "energy_eV": {"r²SCAN+rVV10": 6.33, "RPBE": 5.66, "rev-vdW-DF2": 5.86, "HSE06": 6.26}, "methods_on_the_sign": "they agree", "bonds_cut": {"Si–Si": 2, "Ge–Si": 1, "Si–O": 1}, "net_bonds_gained_by_the_rest": {"Si–O": 2}, "atoms_tried": 6, "largest_move_of_the_rest_Å": 2.49}, {"leaves_as": "GeH(g)", "its_unpaired_electrons_in_r²SCAN+rVV10": 1, "energy_eV": {"r²SCAN+rVV10": 5.8, "RPBE": 4.65, "rev-vdW-DF2": 5.09, "HSE06": 5.7}, "methods_on_the_sign": "they agree", "bonds_cut": {"Ge–Ge": 2, "Ge–Si": 1}, "its_ligands": "It had 1 of its 1 ligand already. For this product no atom was tried with its neighbours' ligands, which could cost less.", "atoms_tried": 4, "largest_move_of_the_rest_Å": 1.98, "doubts": ["Some of these results are doubtful; see the notes after them."], "notes_on_the_results": {"doubts": ["It has little or no gap in r²SCAN+rVV10, and the mesh was chosen for a slab with one.", "In HSE06 the program warned of: unconfirmed state."]}}]}, "the_modified_layer": {"about": "All in r²SCAN+rVV10, as means over each group. For the surface's own atoms, two numbers are the values before and after the modification. Bonds are judged by distance. A back bond joins two of the starting surface's atoms, other than H and terminal groups, and counts as broken once it's 25% longer or another atom has gone into it. ICOHP (more negative for a stronger covalent bond, and not a bond energy) and the bond order ICOBI come from our DFT code's own, still provisional projection, and compare only between bonds of the same elements. Bader's charges are left out where their basins are in doubt. Löwdin's depend on the projection, and show only trends.", "added_atoms": [{"atoms": "4 F, bonded to 1 Si", "height_over_those_Å": 1.5, "Bader_charge_e": -0.88, "Löwdin_charge_e": -0.47, "F–Si": {"length_Å": 1.609, "ICOHP_eV": -8.07, "ICOBI": 0.66}}], "lowest_and_highest_added_atom_over_the_starting_top_Å": [-0.67, -0.6], "mean_distance_to_the_nearest_like_added_atom_Å": {"F": 5.21}, "the_surface's_atoms": [{"atoms": "4 Si, bonded to 1 F of the added atoms", "rise_Å": -0.02, "Bader_charge_e": [1.08, 1.03], "change_of_Löwdin_charge_e": 0.07, "back_bonds_an_atom": {"before": 3.0, "kept": 3.0}, "kept_back_bonds": {"to": "Ge, Si", "length_Å": [2.403, 2.399], "ICOHP_eV": [-5.37, -5.45], "ICOBI": [0.872, 0.883]}}], "broken_back_bonds_in_the_cell": 0}, "levels_eV": {"about": "The edges are the highest filled and lowest empty levels on the mesh, from the vacuum over the top face. The whole slab's are often states of its untreated back, so the upper half's take only levels with a third or more of their weight above about the starting slab's middle, and can jump by 1 eV or more as a level crosses that share. They are a thin slab's, which may be surface states, and aren't the bulk's ionisation energy or electron affinity.", "edges": {"r²SCAN+rVV10": {"before": {"whole_slab": [-4.7, -3.37], "upper_half": [-4.7, -3.37]}, "after": {"whole_slab": [-5.71, -4.39], "upper_half": [-5.71, -4.39]}}, "HSE06": {"before": {"whole_slab": [-4.96, -3.23], "upper_half": [-4.96, -3.23]}, "after": {"whole_slab": [-5.97, -4.25], "upper_half": [-5.97, -4.25]}}}, "rise_of_the_vacuum_level_over_the_held_atoms'_potential": {"r²SCAN+rVV10": 1.02, "RPBE": 0.99, "rev-vdW-DF2": 0.99, "HSE06": 1.03}}, "other_structures": {"others_that_r²SCAN+rVV10_relaxed_to_within_0.01_to_0.2_eV_a_cell": 0, "some_with_other_sites_or_bonds (which needn't be the next lowest)": [{"r²SCAN+rVV10_energy_above_this_one_eV_a_cell": 0.73, "added_atoms": "4 F bonded to 1 Si. Broken bonds of the surface's own: 1."}]}, "structure": {"about": "Relaxed in r²SCAN+rVV10, in Cartesian Å, and without its 56 deepest atoms.", "cell": [[11.067, 0.0, 0.0], [0.0, 11.067, 0.0], [0.0, 0.0, 31.0]], "added": ["F 10.88 5.63 12.62", "F 5.70 5.53 12.60", "F 5.37 0.01 12.59", "F 0.14 11.04 12.55"], "others": ["H 8.18 2.99 12.61", "H 2.83 2.51 12.59", "H 2.66 8.54 12.58", "H 8.38 8.14 12.56", "Ge 7.78 3.32 11.17", "Ge 3.25 2.18 11.16", "Ge 2.27 8.88 11.13", "Ge 8.79 7.79 11.13", "Si 10.52 6.06 11.12", "Si 6.07 5.07 11.10", "Si 4.99 0.46 11.09", "Si 0.51 10.59 11.05", "Ge 4.21 4.08 9.96", "Ge 6.84 1.43 9.94", "Ge 1.30 6.98 9.93", "Si 9.76 9.61 9.92", "Ge 9.64 4.23 9.86", "Si 6.99 6.85 9.84", "Si 4.08 9.76 9.84", "Si 1.45 1.30 9.82"]}, "run_times": ["r²SCAN+rVV10 relaxation of the starting surface in our DFT code, with other functionals' single points (84 atoms): 1,372 s on 16 vCPUs (AMD EPYC 9755).", "r²SCAN+rVV10 relaxations of a gas in our DFT code, with other functionals' single points, 9 runs (1 to 5 atoms): 29 to 1,851 s each on 8 vCPUs (AMD EPYC).", "r²SCAN+rVV10 relaxations with the treatment undone, in our DFT code (84 atoms): 667 s on 16 vCPUs (AMD EPYC).", "r²SCAN+rVV10 relaxations of the surfaces that products leave behind, in our DFT code, with other functionals' single points (82 atoms): 19,327 s on 32 vCPUs (Intel Xeon).", "HSE06 single points in our DFT code, from r²SCAN+rVV10's states, 2 runs (80 to 82 atoms): 96 to 141 s each on one H100.", "basin hopping on the learned potentials PET-MAD-XS and PET-MAD-S (1.6), 2 runs (80 atoms): 854 to 1,188 s each on 16 vCPUs (AMD EPYC).", "r²SCAN+rVV10 relaxations of a coverage's candidates in our DFT code, with other functionals' single points (80 atoms): 2,890 s on 16 vCPUs (Intel Xeon).", "relaxations with a learned potential, and not DFT (80 atoms): 1 s on one shared H100.", "r²SCAN+rVV10 relaxations of the surfaces that products leave behind, in our DFT code, with other functionals' single points (75 atoms): 10,003 s on 16 vCPUs (Intel Xeon)."]}